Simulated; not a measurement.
{"formula": "Rb3EuSi2O7", "space_group": "P6_3/mmc", "property": "electric field gradients and quadrupole couplings", "method": {"name": "r²SCAN", "program": "dft", "known_error": "In our tests on 74 crystals, none a known magnet or with a U, 83 quadrupole couplings lay typically 10% from the measured ones, but small ones can be far off, and in four salts with nearly degenerate d orbitals Fe's Mössbauer splittings were mostly 1.6 to 3 times too large."}, "notes": ["The gradients are for atoms at rest. Vzz is the tensor's principal value of largest size. A coupling is the size of eQVzz/h, for the isotope's tabulated quadrupole moment Q (Stone, IAEA, INDC(NDS)-0833, 2021). A site's number counts its element's sites in the structure's order.", "Spin–orbit coupling is left out, which can move the gradients at and beside Eu. In our tests it moved some heavy elements' by next to nothing, and Bi's in Bi₂Se₃ by over half.", "The gradients are those of the magnetic state, whose order, uneven filling of the orbitals or slight distortion can give a site a gradient or an asymmetry that the structure's symmetry forbids. Where it makes a site's atoms differ, the largest is given. An NQR line leaves out the hyperfine field of that order, which would split it.", "The remaining notes are on the crystal's structure and ground state.", "r²SCAN puts Eu's filled 4f levels too high, which narrows the gap of a compound of divalent Eu or closes it, and its volume can be 5% too small. It also binds trivalent Eu too weakly, by about 0.6 eV for each Eu atom beyond its usual error, in our test against measurement.", "Beside the open 4f shell of trivalent Ce, Eu or Yb, the gap in r²SCAN usually opens at the 4f levels, and was 4 to 8 times too narrow in our tests on five oxides.", "r²SCAN can choose the wrong magnetic order, or give one to a crystal that really has none."], "caution": "The crystal's structure or ground state is in some doubt; see the notes after the results.", "structure": {"cell": {"a": 5.932, "c": 14.217}, "sites": [["Rb", "2b", 0, 0, 0.25], ["Rb", "4f", "1/3", "2/3", 0.5958], ["Eu", "2a", 0, 0, 0], ["Si", "4f", "1/3", "2/3", 0.1328], ["O", "2c", "1/3", "2/3", 0.25], ["O", "12k", 0.1831, 0.3662, 0.0967]], "relaxed_in": "r²SCAN", "starting_structure": "a guess, made by putting other elements into another crystal's structure, and relaxing or resizing it with learned potentials"}, "values": {"sites": {"Rb1": {"Vzz_1e21_V_per_m2": -8.21, "asymmetry": 0.0, "Vzz_axis": "along c", "isotope": "87Rb", "quadrupole_coupling_size_MHz": 26.5, "highest_NQR_line_MHz": 13.3}, "Rb2": {"Vzz_1e21_V_per_m2": 9.84, "asymmetry": 0.0, "Vzz_axis": "along c (towards a neighbouring Si)", "isotope": "87Rb", "quadrupole_coupling_size_MHz": 31.8, "highest_NQR_line_MHz": 15.9}, "Eu": {"Vzz_1e21_V_per_m2": null}, "Si": {"Vzz_1e21_V_per_m2": 2.76, "asymmetry": 0.0}, "O1": {"Vzz_1e21_V_per_m2": 9.02, "asymmetry": 0.0, "isotope": "17O", "quadrupole_coupling_size_MHz": 5.58, "highest_NQR_line_MHz": 1.67}, "O2": {"Vzz_1e21_V_per_m2": 4.47, "asymmetry": 0.23, "isotope": "17O", "quadrupole_coupling_size_MHz": 2.77, "highest_NQR_line_MHz": 0.822}}}, "ground_state": {"method": "r²SCAN", "program": "dft", "energy_above_hull_meV_per_atom": 0, "magnetic_order": "ferromagnetic", "kind_of_order_is_decided_in_this_method": false}, "notes_on_the_results": {"notes": ["In 10²¹ V/m², Vzz comes out as −1.23 (asymmetry 0.00) at Eu. That isn't given as a value, since the f shell isn't half full, and this calculation can't be relied on for which of its orbitals are filled.", "The remaining notes are on the crystal's structure and ground state.", "Its Eu has a moment of about 6 μB, which marks it as trivalent, or nearly so. The real trivalent ion has no moment in its ground state, since its orbital moment, which is left out here, cancels its spin. r²SCAN also puts its one empty majority-spin 4f level at or just above the Fermi level, which closes any real gap or makes it far too narrow.", "The magnetic order is undecided, since the lowest states are too close to rank with confidence.", "The gap depends on the order: in r²SCAN and on the same k-points, another state, with opposed spins and no net moment, has a gap that is 0.07 eV wider."]}, "run_times": {"this_property": ["r²SCAN single point with electric field gradients (26 atoms, 147 k-points, spin-polarised): 21 s on 16 vCPUs (AMD EPYC)."]}}